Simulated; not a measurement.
{"formula": "RbPuP2S7", "space_group": "P2_1/c", "property": "Bader charges", "method": {"name": "r²SCAN, with Bader's analysis of the density", "program": "our DFT code", "known_error": "In our tests on over 100 crystals, our DFT code's and VASP's mean charges of an element differed by 0.01 e in the median, and by about 0.3 e at most, in perchlorates, where our DFT code's match a calculation with all the electrons."}, "notes": ["Sites are numbered by element in the order of the structure's list, and are given only where an element's atoms differ by 0.05 e or more.", "A Bader charge is not an oxidation state: in a salt it's usually smaller, and in an alloy it also counts how the atoms share the space.", "Our own script averages the atoms' charges, and gives any maximum of the density on a bond between two like atoms of a non-metal or metalloid to those atoms.", "The values leave out spin–orbit coupling.", "The remaining notes are on the crystal's structure and ground state.", "A partly filled 5f shell has several states in r²SCAN, and a calculation can end in one that is up to 0.1 eV per atom above the lowest, with another gap and another ranking of the magnetic orders.", "r²SCAN puts the filled 5f levels of plutonium too high and the empty ones too low, so the real gap may be much wider than r²SCAN's.", "With spin–orbit coupling a gap in r²SCAN is usually too narrow, so it needn't be nearer the real one than the gap without.", "r²SCAN can choose the wrong magnetic order, or give one to a crystal that really has none."], "caution": "The crystal's structure or ground state is in some doubt; see the notes after the results.", "values": {"mean_charges_e": {"Rb": 0.86, "Pu": 1.89, "P": 1.64, "S": -0.86}, "charges_of_unlike_sites_e": {"S1": -0.9, "S2": -0.93, "S3": -0.92, "S4": -0.62, "S5": -0.88, "S6": -0.88, "S7": -0.89}, "mean_basin_volumes_Å3": {"Rb": 29.3, "Pu": 20.6, "P": 10.1, "S": 30.4}}, "structure": {"cell": {"a": 9.978, "b": 12.496, "c": 9.082, "beta": 90.63}, "sites": [["Rb", "4e", 0.0999, 0.1961, 0.1334], ["Pu", "4e", 0.3627, 0.6406, 0.609], ["P", "4e", 0.2339, 0.6035, 0.9778], ["P", "4e", 0.3155, 0.036, 0.8035], ["S", "4e", 0.1411, 0.5587, 0.79], ["S", "4e", 0.1428, 0.7086, 0.1112], ["S", "4e", 0.1707, 0.525, 0.4314], ["S", "4e", 0.2533, 0.0503, 0.5792], ["S", "4e", 0.3523, 0.1915, 0.8526], ["S", "4e", 0.4147, 0.6673, 0.928], ["S", "4e", 0.4813, 0.5572, 0.3231]], "relaxed_in": "r²SCAN", "starting_structure": "a measured one from the Crystallography Open Database"}, "ground_state": {"method": "r²SCAN", "program": "our DFT code", "energy_above_hull_meV_per_atom": 0, "magnetic_order": "ferromagnetic", "kind_of_order_is_decided_in_this_method": false}, "notes_on_the_results": {"notes": ["The remaining notes are on the crystal's structure and ground state.", "The ground state's moments on plutonium are the spins alone, without the orbital moments that spin–orbit coupling brings. The real moments on plutonium, and their order, may be quite different, or they may vanish.", "The magnetic order is undecided, since the lowest states are too close to rank with confidence.", "The ground state's band edges weren't searched for again with spin–orbit coupling, so its gap with that may be too wide."]}, "run_times": {"this_property": ["Our DFT code, r²SCAN single point with Bader charges (44 atoms, 32 k-points, spin-polarised): 3.0 min on 16 vCPUs (AMD EPYC)."]}}